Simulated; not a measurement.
{"formula": "Al2Am6SiS14", "space_group": "P3", "property": "Bader charges", "method": {"name": "r²SCAN, with Bader's analysis of the density", "program": "our DFT code", "known_error": "In our tests on over 100 crystals, our DFT code's and VASP's mean charges of an element differed by 0.01 e in the median, and by about 0.3 e at most, in perchlorates, where our DFT code's match a calculation with all the electrons."}, "notes": ["Sites are numbered by element in the order of the structure's list, and are given only where an element's atoms differ by 0.05 e or more.", "A Bader charge is not an oxidation state: in a salt it's usually smaller, and in an alloy it also counts how the atoms share the space.", "Our own script averages the atoms' charges, and gives any maximum of the density on a bond between two like atoms of a non-metal or metalloid to those atoms.", "The values leave out spin–orbit coupling.", "The remaining notes are on the crystal's structure and ground state.", "Nearly all the compounds of Am from which the hull is built are copies of like elements' compounds, so a missing competing phase is likelier than usual.", "A partly filled 5f shell has several states in r²SCAN, and a calculation can end in one that is up to 0.1 eV per atom above the lowest, with another gap and another ranking of the magnetic orders. In our tests against measurement, r²SCAN bound trivalent americium too weakly, by about 0.8 eV for each Am atom, and tetravalent by 0.4. So it can make americium divalent where it really isn't.", "The ground state's moments on americium are the spins alone, without the orbital moments that spin–orbit coupling brings. In trivalent americium, the usual kind, the orbital moment cancels the spin, so americium may really have no moment.", "r²SCAN puts the filled 5f levels of americium too high and the empty ones too low, so the real gap may be much wider than r²SCAN's.", "r²SCAN can choose the wrong magnetic order, or give one to a crystal that really has none."], "structure": {"cell": {"a": 9.928, "c": 5.941}, "sites": [["Al", "1a", 0, 0, 0], ["Al", "1b", "1/3", "2/3", 0.1183], ["Am", "3d", 0.1053, 0.3008, 0.4231], ["Am", "3d", 0.4619, 0.4287, 0.9343], ["Si", "1c", "2/3", "1/3", 0.5083], ["S", "1a", 0, 0, 0.6248], ["S", "1c", "2/3", "1/3", 0.154], ["S", "3d", 0.1035, 0.5751, 0.354], ["S", "3d", 0.182, 0.4297, 0.8913], ["S", "3d", 0.2377, 0.1461, 0.1501], ["S", "3d", 0.442, 0.1889, 0.6483]], "relaxed_in": "r²SCAN", "starting_structure": "a guess, made by putting other elements into another crystal's structure, with its cell estimated from like compounds, by learned potentials and a fit to DFT's volumes"}, "values": {"mean_charges_e": {"Al": 2.35, "Am": 1.8, "Si": 2.72, "S": -1.3}, "charges_of_unlike_sites_e": {"S1": -1.36, "S2": -1.34, "S3": -1.26, "S4": -1.28, "S5": -1.33, "S6": -1.31}, "mean_basin_volumes_Å3": {"Al": 4.8, "Am": 20.0, "Si": 5.4, "S": 26.6}}, "ground_state": {"method": "r²SCAN", "program": "our DFT code", "energy_above_hull_meV_per_atom": 14, "magnetic_order": "ferromagnetic"}, "run_times": {"this_property": ["Our DFT code, r²SCAN single point with Bader charges (23 atoms, 252 k-points, spin-polarised): 6.3 min on 16 vCPUs (Intel Xeon)."]}}